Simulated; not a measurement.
{"formula": "PbYbF5", "space_group": "C2/c", "property": "magnetic ground state among collinear orders", "method": {"name": "r²SCAN", "program": "dft", "known_error": "On compounds of Ce, Yb and the actinides in our tests, it told rightly whether a magnet has a net moment or is an antiferromagnet in 29 of 41, and gave moments to 30 of 43 that have no magnetic order. Its competing phases and elements may have used any of our builds. Put on one zero, their energies agreed within 0.13 meV per atom in nine of ten, but about one magnetic run in fifty ended in another state."}, "notes": ["The moments are spins alone, and a site's is that within a sphere whose radius is about 0.4 of its atom's shortest bond.", "The values with spin–orbit coupling rest on a further run, with no atom moved and the spins started along c. All the others leave it out.", "r²SCAN binds trivalent Yb too weakly, by about 0.6 eV for each Yb atom beyond its usual error, and divalent YbCl₂ by 0.4, in our tests against measurement. It also puts Yb's filled 4f levels too high, which narrows the gap of a compound of divalent Yb or closes it.", "Beside the open 4f shell of trivalent Ce, Eu or Yb, the gap in r²SCAN usually opens at the 4f levels, and was 4 to 8 times too narrow in our tests on five oxides.", "With spin–orbit coupling a gap in r²SCAN is usually too narrow, so it needn't be nearer the real one than the gap without."], "caution": "Some of these results are doubtful; see the notes after them.", "structure": {"cell": {"a": 4.28, "b": 15.708, "c": 5.717, "beta": 93.13}, "sites": [["Pb", "4e", 0, 0.1755, 0.25], ["Yb", "4e", 0, 0.4256, 0.25], ["F", "4e", 0, 0.8811, 0.25], ["F", "8f", 0.0109, 0.3122, 0.0077], ["F", "8f", 0.2286, 0.4631, 0.598]], "relaxed_in": "r²SCAN", "starting_structure": "a guess, made by putting other elements into another crystal's structure, and relaxing or resizing it with learned potentials"}, "values": {"magnetic_order": "ferromagnetic", "kind_of_order_is_decided_in_this_method": false, "net_moment_μB_per_formula_unit": 1.0, "magnetisation_T": 0.12, "site_moments_μB": {"Yb": 0.97}, "with_spin_orbit": {"sizes_of_spin_moments_μB": {"Yb": 0.89}, "net_spin_moment_μB_per_formula_unit": 0.92}, "without_it_on_the_same_k_points": {"sizes_of_spin_moments_μB": {"Yb": 0.97}, "net_spin_moment_μB_per_formula_unit": 1.0}, "list_of_orders": [{"order": "spins opposed in all of the Yb–Yb pairs at 3.69 Å, none at 4.28 Å and all at 6.52 Å", "energy_meV_per_magnetic_atom": 0.0}, {"order": "spins opposed in none of the Yb–Yb pairs at 3.69 Å, none at 4.28 Å and all at 6.52 Å", "energy_meV_per_magnetic_atom": 0.0}, {"order": "spins opposed in all of the Yb–Yb pairs at 3.69 Å, none at 4.28 Å and none at 6.52 Å", "energy_meV_per_magnetic_atom": 0.0}, {"order": "parallel spins", "energy_meV_per_magnetic_atom": 0}, {"order": "spins opposed in none of the Yb–Yb pairs at 3.69 Å, all at 4.28 Å and half at 6.52 Å", "energy_meV_per_magnetic_atom": 0.1}]}, "ground_state": {"method": "r²SCAN", "program": "dft", "energy_above_hull_meV_per_atom": 0}, "notes_on_the_results": {"notes": ["By their coarse meshes of k-points, the list's energies can be several meV off.", "The lowest orders that were compared lie within 1 meV per magnetic atom of each other, so in this method the crystal would order only below about 10 K, if at all, unless other pairs of spins couple more strongly.", "The magnetic order is undecided, since the lowest states are too close to rank with confidence. One of them has opposed spins and no net moment, and the values are for another. The pairs that F bridges at over 140° are Yb–F–Yb at 4.28 Å (144°).", "This is the lowest state found from ten collinear starts. The list's distances and energies, per Yb, are from rougher runs with fewer k-points, on the structure relaxed from parallel spins. With the full k-points, and relaxed only where that promised a gain, the best other state lies within 0.1 meV per Yb of it. The list leaves out further states, from 0.0 up."]}}